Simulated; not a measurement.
{"formula": "Ag4SiO4", "space_group": "P4_2/n", "property": "relaxed structure and formation energy", "method": {"name": "r²SCAN", "program": "dft", "known_error": "On oxides and halides in our tests, it missed measured formation enthalpies by 0.07 eV per atom and volumes by 1% on average. Its competing phases and elements may have used one too. Put on one zero, their energies agreed within 0.13 meV per atom in nine of ten, but about one magnetic run in fifty ended in another state."}, "notes": ["A learned potential took the relaxation's first steps, and DFT finished it. No distortion of lower symmetry was looked for, except any that an order of spins or orbitals brings, so the crystal may be unstable against one.", "The hull is built from a list of measured and predicted phases of these elements, in the same method. Most of those were relaxed by a learned potential and then loosely by DFT, which in a few left the potential's cell as it was.", "In our tests the cohesive energies of 22 transition metals missed by 0.4 eV per atom on average, and a compound carries its elements' errors in proportion.", "The formation energy is relative to fcc Ag, diamond Si and O₂ molecules.", "Our list of phases has no other structure of this formula, so none was compared.", "r²SCAN puts Cu's and Ag's filled d levels too high, so such a compound's gap is typically 0.8 to 1.5 eV too narrow, and can close."], "values": {"formation_energy_eV_per_atom": -1.114, "energy_above_hull_meV_per_atom": 0, "cohesive_energy_eV_per_atom": 4.17, "band_gap_eV": 0.97, "gap_is_direct": false, "least_direct_gap_eV": 1.47, "density_g_per_cm3": 6.65, "volume_Å3_per_atom": 14.53, "magnetic_order": "none", "dimensions_of_bonding": 3, "is_polar": false, "nearest_neighbours_Å": {"Si–O": 1.64, "Ag–O": 2.12}, "neighbours": {"Ag": "3 O (1 at 2.12, 1 at 2.15 and 1 at 2.58 Å, the nearest two 168° apart) and 2 Ag at 3.06 and 3.10 Å [AgO₃, with angles of 80, 95 and 168°]", "Si": "4 O at 1.64 Å [SiO₄ tetrahedron]", "O": "1 Si at 1.64 Å and 3 Ag (1 at 2.12, 1 at 2.15 and 1 at 2.58 Å)"}, "shortest_distances_of_other_pairs_Å": {"Ag–Si": 3.17}, "lowest_mixture_of_other_formulas": [{"formula": "Ag2O", "space_group": "Pn-3m", "share_of_atoms": 0.667, "formation_energy_eV_per_atom": -0.148, "structure_is_from": "the Materials Project"}, {"formula": "SiO2", "space_group": "P3_221", "share_of_atoms": 0.333, "formation_energy_eV_per_atom": -3.021, "structure_is_from": "the Materials Project"}], "energy_above_that_mixture_meV_per_atom": -9}, "measured": ["Measured at an unlisted temperature: a = 7.317 Å and c = 4.960 Å (Klein et al., Zeitschrift für anorganische und allgemeine Chemie 634, 1077, 2008; COD 1509889). The relaxed volume is 1.5% smaller. In the measured cell, the relaxed fractional coordinates put every atom within 0.10 Å of its measured place.", "Measured: volume 14.75 Å³/atom (diffraction)."], "structure": {"origin_choice": 2, "cell": {"a": 7.415, "c": 4.758}, "sites": [["Ag", "8g", 0.0733, 0.6389, 0.208], ["Si", "2a", 0.25, 0.25, 0.25], ["O", "8g", 0.0794, 0.1871, 0.0549]], "relaxed_in": "r²SCAN", "before_relaxation": {"source": "a measured one from the Crystallography Open Database", "space_group": "P4_2/n", "origin_choice": 2, "cell": {"a": 7.317, "c": 4.96}, "sites": [["Ag", "8g", 0.0618, 0.6375, 0.2148], ["Si", "2a", 0.25, 0.25, 0.25], ["O", "8g", 0.0764, 0.1916, 0.0621]]}}, "notes_on_the_results": {"notes": ["Through its 3 O, Ag shares an edge with 1 Ag, and corners with 4 Ag (Ag–O–Ag 98 to 100°) and 3 Si. Through its 4 O, Si shares corners with 12 Ag.", "The relaxed crystal is itself among the listed phases, one from the Materials Project, and the Materials Project or the COD lists a sample in its space group.", "No moments survive from a start with parallel spins.", "The band gap is indirect, from Z to Γ. The least direct gap lies at Γ."]}, "run_times": {"relaxation_and_ground_state": ["r²SCAN single point, 2 runs (18 atoms): 13 s (45 k-points, spin-polarised) and 24 s (144 k-points) on 4 vCPUs (Intel Xeon Platinum 8488C).", "r²SCAN relaxation (18 atoms, 45 k-points, 7 steps): 10 s on 4 vCPUs (AMD EPYC 9R45).", "r²SCAN single point with band energies, 2 runs (18 atoms, 90 k-points): 13 s (bands at 6 k-points) and 25 s (bands at 83 k-points) on 4 vCPUs (Intel Xeon 6975P-C).", "Together these used 5.7 vCPU-minutes."]}}